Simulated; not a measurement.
{"formula": "CaYV2O6", "space_group": "Pc", "property": "magnetic ground state among collinear orders", "method": {"name": "r²SCAN+U (U = 1 eV on V)", "program": "dft", "known_error": "On oxides and halides with a U in our tests, it told rightly whether a magnet has a net moment or is an antiferromagnet in 158 of 184, missed measured ordered moments by 0.3 μB on average, and gave an order to 10 of 11 that really have none. Its competing phases and elements may have used any of our builds. Put on one zero, their energies agreed within 0.13 meV per atom in nine of ten, but about one magnetic run in fifty ended in another state."}, "notes": ["The moments are spins alone, and a site's is that within a sphere whose radius is about 0.4 of its atom's shortest bond.", "A label such as V1 counts that element's sites, in the structure's order.", "In our tests on oxides, the gap in r²SCAN with a U missed measured ones by 0.5 eV on average, and was about as often too wide as too narrow."], "caution": "Some of these results are doubtful; see the notes after them.", "values": {"magnetic_order": "antiferromagnetic", "kind_of_order_is_decided_in_this_method": true, "net_moment_μB_per_formula_unit": 0.0, "site_moments_μB": {"V1": [0.88, -0.88], "V2": [1.4, -1.4], "O3": [0.03, -0.03], "O6": [0.03, -0.03]}, "list_of_orders": [{"order": "the ground state's order (spins opposed in half of the V1–V2 pairs at 3.79 Å, none at 3.84 Å and all of the V1–V1 pairs at 5.35 Å)", "energy_meV_per_magnetic_atom": -10.4}, {"order": "parallel spins", "energy_meV_per_magnetic_atom": 0}, {"order": "spins opposed in half of the V1–V2 pairs at 3.79 Å, half at 3.84 Å and all of the V1–V1 pairs at 5.35 Å", "energy_meV_per_magnetic_atom": 4.1}, {"order": "spins opposed in all of the V1–V2 pairs at 3.79 Å, all at 3.84 Å and none of the V1–V1 pairs at 5.35 Å", "energy_meV_per_magnetic_atom": 29}]}, "structure": {"cell": {"a": 5.266, "b": 5.505, "c": 9.222, "beta": 124.51}, "sites": [["Ca", "2a", 0, 0.1959, 0], ["Y", "2a", 0.4748, 0.3154, 0.4988], ["V", "2a", 0.2383, 0.2458, 0.7497], ["V", "2a", 0.7383, 0.2465, 0.2491], ["O", "2a", 0.0943, 0.0535, 0.3006], ["O", "2a", 0.3959, 0.4566, 0.202], ["O", "2a", 0.4809, 0.0632, 0.7007], ["O", "2a", 0.573, 0.2805, 0.999], ["O", "2a", 0.8857, 0.2219, 0.4989], ["O", "2a", 0.9972, 0.4462, 0.7916]], "relaxed_in": "r²SCAN+U (U = 1 eV on V)", "starting_structure": "a guess, made by putting other elements into another crystal's structure, and relaxing or resizing it with learned potentials"}, "ground_state": {"method": "r²SCAN+U", "program": "dft", "energy_above_hull_meV_per_atom": 6}, "notes_on_the_results": {"notes": ["By their coarse meshes of k-points, the list's energies can be several meV off.", "The crystal's structure is within 0.1 Å of space group Pmn2_1.", "The crystal lies 6 meV per atom above another structure of this formula, one built by analogy with a form of CaNdMn₂O₆, in space group P2_1.", "Spins are parallel out to 3.78 Å, and opposed in all of the V1–V2 pairs at 3.80 Å and in none at 3.84 Å. The spins form alternating (001) layers, 3.8 Å apart. The pairs that O bridges at over 140° are V–O–V at 3.78 Å (147 to 148°) and 3.84 Å (151 to 153°), all parallel; and V–O–V at 3.80 Å (148 to 151°), all opposed.", "This is the lowest state found from 19 collinear starts. The list's distances and energies, per V, are from rougher runs with fewer k-points, on the structure relaxed from parallel spins. With the two compared states relaxed and with the full k-points, this state lies 12.0 meV per V below parallel spins. The list leaves out further states, from +5.0 up.", "The electrons with a U may settle in several states, and this is the lowest that a search found in this cell."]}}